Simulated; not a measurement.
{"formula": "ZrAgAl", "space_group": "Cmcm", "property": "plasma frequency and Fermi velocity", "method": {"name": "r²SCAN", "program": "The DFT code and BoltzTraP2 26.3.1", "known_error": "In our tests on 28 metals, its plasma frequencies missed the measured ones by 13% in the median and were mostly too high, most of all in the magnets Fe and FeSn, at 1.7 and 2.6 times the measured."}, "notes": ["BoltzTraP2 interpolated the bands from 2099 irreducible k-points. The sums over the Fermi surface are at 300 K, without spin–orbit coupling. The plasma frequency is Drude's, unscreened. All electrons are taken to have one mean free path λ, which isn't calculated. Correlations that make electrons heavier are left out."], "caution": "The crystal's structure or ground state is in some doubt; see the notes after the results.", "values": {"plasma_frequency_eV": 2.75, "rms_fermi_velocity_1e5_m_per_s": 3.46, "resistivity_times_mean_free_path_1e-16_ohm_m2": 24.3, "lowest_plasma_frequency_eV": 1.92, "highest_plasma_frequency_eV": 3.15, "resistivity_times_mean_free_path_along_best_axis_1e-16_ohm_m2": 17.9, "resistivity_times_mean_free_path_along_worst_axis_1e-16_ohm_m2": 48.2}, "structure": {"cell": {"a": 3.153, "b": 16.118, "c": 4.35}, "sites": [["Zr", "4c", 0, 0.1111, 0.25], ["Ag", "4c", 0, 0.2904, 0.25], ["Al", "4c", 0, 0.4562, 0.25]], "relaxed_in": "r²SCAN", "starting_structure": "a calculated one from the Alexandria database"}, "ground_state": {"method": "r²SCAN", "program": "dft", "energy_above_hull_meV_per_atom": 61, "magnetic_order": "none"}, "notes_on_the_results": {"notes": ["The plasma frequency is 3.15 eV along c, 3.00 along a and 1.92 along b, with a root mean square of 2.75. On their own k-mesh, these sums have 0.44 states per eV and atom at the Fermi level.", "The resistivity times λ is 17.9 × 10⁻¹⁶ Ω m² along c, 21.4 along a and 48.2 along b, with a harmonic mean of 24.3.", "The remaining notes are on the crystal's structure and ground state.", "Another structure of this formula, one built by analogy with a form of ZrCuAl, in space group Imma, lies 30 meV per atom below the crystal."]}, "run_times": {"this_property": ["r²SCAN single point with band energies (6 atoms, 400 k-points, bands at 125 k-points): 8 s on 4 vCPUs (AMD EPYC).", "r²SCAN single point with band energies, 7 runs (6 atoms, 400 k-points): from 5 s (bands at 320 k-points) to 20 s (bands at 1,050 k-points) on 16 vCPUs, summing to 79 s.", "BoltzTraP2, band interpolation and Boltzmann transport, 4 runs (6 atoms, 5 bands): from 3 s (125 irreducible k-points) to 24 s (2,099 irreducible k-points) on 4 vCPUs (AMD EPYC), summing to 35 s.", "Together these used 24 vCPU-minutes."]}}